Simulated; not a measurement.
{"formula": "CaFe2Si4O12", "space_group": "C2", "property": "surface energy and band edges", "of": {"face": "(0 0 1)", "terminations": ["half a plane of O, with O at 0.65 Å, O at 0.99 Å, CaFeSi2 at 1.20 Å, O at 1.42 Å, O at 1.75 Å, 2 O at 2.44 Å and O at 3.13 Å beneath it as cut", "half a plane of O, with O at 0.66 Å, O at 0.96 Å, Si at 1.16 Å, Fe at 1.27 Å, Si at 1.38 Å, O at 1.57 Å, O at 1.87 Å, 2 O at 2.56 Å and O at 3.24 Å beneath it as cut"]}, "method": {"name": "r²SCAN+U (U = 2.5 eV on Fe) on a slab", "program": "dft"}, "notes": ["The cut leaves half of one plane on each side, and a face that ends in a whole plane can have very different values.", "The slab's two sides differ, so its energy and stress are their means, and any pair of numbers is in the order of the terminations.", "With a U, the d or f electrons at a face may have several states, and no other was sought.", "The slab is bare and stoichiometric. A learned potential (PET-OMat) chose its cut and starting positions, from which r²SCAN+U relaxed it, with its middle held.", "The remaining notes are on the crystal's structure and ground state.", "In our tests on oxides, the gap in r²SCAN with a U missed measured ones by 0.5 eV on average, and was about as often too wide as too narrow.", "r²SCAN+U can choose the wrong magnetic order, or give one to a crystal that really has none."], "structure": {"cell": {"a": 9.658, "b": 8.837, "c": 5.289, "beta": 107.18}, "sites": [["Ca", "2a", 0, -0.001, 0], ["Fe", "2a", 0, 0.5827, 0], ["Fe", "2b", 0, 0.7873, 0.5], ["Si", "4c", 0.2086, 0.2862, 0.0128], ["Si", "4c", 0.2093, 0.1079, 0.5212], ["O", "4c", 0.1142, 0.7794, 0.8913], ["O", "4c", 0.1155, 0.6247, 0.3808], ["O", "4c", 0.1357, 0.9442, 0.4399], ["O", "4c", 0.1453, 0.1783, 0.7508], ["O", "4c", 0.149, 0.4541, 0.9584], ["O", "4c", 0.1499, 0.2014, 0.2384]], "relaxed_in": "r²SCAN+U (U = 2.5 eV on Fe)", "starting_structure": "a calculated one from the Materials Project", "slab": {"atoms": 114, "thickness_A": 15.2, "surface_cell": {"a": 8.84, "b": 9.66, "gamma": 90.0}}}, "values": {"mean_surface_energy_J_per_m2": null, "ionisation_energy_eV": null, "electron_affinity_eV": null}, "ground_state": {"method": "r²SCAN+U", "program": "dft", "energy_above_hull_meV_per_atom": 21, "magnetic_order": "antiferromagnetic"}, "notes_on_the_results": {"notes": ["The slab, or the cell that it's set against, may not have kept the crystal's state of spins and orbitals, since the slab has under a quarter of that cell's gap. More than 3.5 Å below the face, neighbouring atoms move 0.6 Å against each other as the slab relaxes, so it may no longer be a piece of this crystal. So its figures are unreliable, and none is given as a value.", "The cut breaks 4.7 Ca–O (2.36 to 2.70 Å), 4.7 Fe–O (2.03 to 2.04 Å) and 4.7 Si–O (1.64 to 1.66 Å) bonds per nm², for the two new faces together."], "on_the_method": {"known_error": "None applies, since it gives no value."}}, "run_times": {"this_property": ["The learned potential PET-OMat, first guess at the structure, which DFT may not use (38 atoms): 11 s on 4 vCPUs (AMD EPYC).", "The learned potential PET-OMat, screening and relaxations of candidate slabs, 7 runs: from 10 s (at most 96 atoms) to 26 min (at most 200 atoms, 11 faces) on 16 vCPUs (AMD EPYC), summing to 44 min.", "r²SCAN+U single point, 28 runs (spin-polarised): from 13 s (38 atoms, 32 k-points) to 13 min (190 atoms, 9 k-points, cell with vacuum) on 16 vCPUs, summing to 1.9 h.", "r²SCAN+U single point, 4 runs (spin-polarised, cell with vacuum): from 8.2 min (114 atoms, 77 k-points) to 67 min (190 atoms, 36 k-points) on 32 vCPUs, summing to 2.0 h.", "r²SCAN+U relaxation in a fixed cell, 7 runs (spin-polarised, cell with vacuum): from 2.7 min (114 atoms, 4 k-points, 7 steps) to 28 min (190 atoms, 9 k-points, 8 steps) on 16 vCPUs, summing to 86 min.", "r²SCAN+U single point with band energies, 4 runs (spin-polarised): from 17 s (38 atoms, 20 k-points, bands at 1 k-point) to 18 min (190 atoms, 9 k-points, bands at 14 k-points, cell with vacuum) on 16 vCPUs, summing to 36 min.", "HSE06 single point with band energies (38 atoms, 20 k-points, bands at 4 k-points, spin-polarised): 56 s on 16 vCPUs (AMD EPYC).", "HSE06 single point, 3 runs (spin-polarised, cell with vacuum): from 9.4 min (114 atoms, 4 k-points) to 22 min (76 atoms, 8 k-points) on 16 vCPUs (Intel Xeon), summing to 51 min.", "Together these used 154 vCPU-hours.", "These runs were for 7 cuts of its faces together."]}}